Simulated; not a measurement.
{"material": "amorphous Zr₈₁Ba₁₉ oxide", "nominal_atomic_percent": {"Ba": 6.76, "O": 64.41, "Zr": 28.83}, "how_its_cells_were_made": "The learned potential PET-MAD-S 1.6 cooled 6 melts of about 101 atoms (starting temperature 3800 to 4300 K) at 84 to 94 K/ps, with its pressure corrected to DFT's, to 45% of their starting temperature, and then to 300 K in a few ps. VASP, in r²SCAN+rVV10 without spin, then relaxed each glass's atoms and volume at 0 K. Springs kept the hot anions from pairing. So fast a quench leaves more disorder than a real glass has, and the composition may really crystallise or unmix.", "cell": "Number 5 of 6. One cell's values scatter about the glass's.", "atoms_in_the_cell": {"Ba": 7, "O": 65, "Zr": 29}, "structure": {"method": "A learned potential's quench, last relaxed in r²SCAN+rVV10 by our DFT code.", "cubic_cell_side_angstrom": 11.326, "positions_angstrom": {"Ba": [[4.39, 4.55, 2.58], [10.95, 4.0, 10.51], [4.06, 0.71, 6.44], [5.09, 9.98, 9.36], [3.29, 6.98, 5.58], [11.26, 4.0, 4.6], [5.17, 8.07, 1.57]], "O": [[10.15, 10.27, 2.08], [7.77, 9.99, 9.15], [1.51, 7.89, 8.84], [7.23, 1.48, 2.24], [7.39, 5.48, 6.23], [8.15, 7.71, 8.08], [2.8, 0.69, 10.99], [9.05, 0.55, 0.49], [8.03, 1.53, 9.59], [4.68, 6.44, 10.44], [0.55, 1.75, 0.19], [8.84, 3.57, 0.78], [2.06, 5.7, 3.74], [2.37, 8.66, 2.6], [0.6, 8.06, 0.59], [6.26, 10.36, 2.5], [4.06, 2.36, 1.41], [8.29, 3.94, 3.63], [0.66, 2.46, 2.61], [7.92, 8.19, 5.4], [1.9, 10.9, 8.07], [5.29, 5.21, 4.83], [11.11, 7.97, 3.44], [8.82, 0.26, 7.22], [8.18, 8.84, 2.77], [4.65, 5.32, 7.82], [9.59, 3.92, 8.21], [3.0, 1.14, 3.57], [9.03, 6.41, 3.79], [9.55, 1.18, 3.36], [4.79, 1.1, 8.86], [10.82, 5.66, 1.95], [7.92, 11.12, 4.51], [9.51, 9.15, 11.01], [4.59, 10.61, 4.29], [2.49, 9.58, 5.6], [6.26, 9.96, 6.6], [10.62, 1.16, 9.13], [3.24, 8.72, 10.92], [10.36, 6.71, 9.28], [6.1, 3.41, 11.01], [0.52, 0.06, 5.39], [6.9, 2.39, 6.21], [10.0, 9.61, 5.91], [10.07, 6.1, 6.51], [5.86, 0.77, 0.23], [0.59, 7.82, 6.29], [6.44, 8.6, 10.95], [7.48, 5.91, 9.76], [3.88, 3.78, 9.84], [1.57, 5.06, 6.72], [0.63, 10.38, 10.7], [9.45, 2.28, 5.77], [1.71, 2.52, 8.68], [3.61, 10.78, 1.77], [5.53, 7.83, 4.21], [3.88, 3.17, 6.56], [10.49, 9.72, 8.49], [1.15, 11.16, 2.17], [2.58, 6.05, 0.96], [6.94, 3.92, 8.21], [1.66, 5.39, 9.32], [5.59, 2.17, 3.98], [8.72, 6.89, 0.71], [6.74, 5.84, 2.44]], "Zr": [[1.22, 0.79, 9.55], [0.82, 9.85, 6.75], [2.77, 6.75, 10.45], [8.23, 10.89, 2.4], [2.8, 4.02, 8.05], [1.22, 6.74, 2.35], [0.45, 6.37, 7.75], [7.0, 6.39, 4.42], [2.57, 10.45, 3.76], [8.01, 7.88, 10.22], [6.36, 9.61, 4.57], [8.18, 9.53, 7.18], [8.41, 2.33, 7.69], [2.06, 9.79, 0.76], [2.24, 1.58, 1.69], [9.86, 0.35, 5.35], [11.24, 8.54, 9.96], [5.68, 4.89, 9.64], [7.52, 2.07, 0.2], [5.68, 4.09, 6.44], [9.82, 8.26, 1.78], [5.11, 0.78, 2.53], [8.47, 5.62, 7.92], [4.47, 1.92, 10.56], [10.78, 0.95, 1.73], [8.71, 5.22, 1.99], [9.32, 11.14, 9.78], [10.0, 7.65, 5.12], [7.64, 2.23, 4.22]]}}, "density": {"method": "The volume that VASP's r²SCAN+rVV10 gave after the learned potential's quench.", "known_error": "It was 4% from the measured density (root mean square) in 45 oxide glasses and dense films.", "g_per_cm3": 5.31}, "thermal_conductivity": {"method": "Calculated by the harmonic theory of Allen and Feldman, in r²SCAN+rVV10 without spin, by our plane-wave PAW DFT code. That relaxed the cell's atoms again at its volume, to 0.003 eV/Å, and found its force constants by perturbation theory, at 500 eV and Γ. They were interpolated to 4×4×4 wavevectors, with the long-ranged forces of the Born charges. A mode's diffusivity sums its couplings to the others by the heat flux, and we gave that sum's delta function a Gaussian's standard deviation of 1.1 meV, which is four spacings of the lower half of the modes. The modes have Bose–Einstein statistics, and the structure is frozen at every temperature. Anharmonicity, the long free paths of sound waves, any electrons' heat and a film's interfaces are left out.", "known_error": "It usually reads low, and it failed its check on films. For about 55 bulk oxide glasses at room temperature, it gave a median 0.8 of the measured value, and 0.65 to 1.1 for eight in ten. About a quarter of those were measured as diffusivities, which we multiplied by our own heat capacities. For 19 oxide and nitride films the median was 0.8 too, but that range was 0.5 to 1.6, and it predicted the changes between one laboratory's films no better than assuming none. In–Zn and In–Ga–Zn oxides read 0.45 to 0.75, and no oxide of Hf or Zr could be checked. Other temperatures are nearly unchecked, and the cold values can be much lower still, as Si₃N₄'s was at 100 K.", "cautions": ["Some of these results are doubtful; see the notes after them."], "at_300_k_w_per_m_k": 0.76, "along_x_y_and_z_at_300_k_w_per_m_k": [0.791, 0.744, 0.745], "by_temperature_w_per_m_k": {"100 K": 0.389, "150 K": 0.534, "200 K": 0.638, "250 K": 0.71, "300 K": 0.76, "400 K": 0.822, "500 K": 0.855, "600 K": 0.875}, "notes_on_the_results": {"cautions": ["In this cell, some interpolated modes away from Γ are imaginary, and are left out."]}}, "dielectric_response": {"method": "Perturbation theory in r²SCAN+rVV10 by our DFT code, on a shifted 2×2×2 mesh, with the ions' part from the harmonic modes at Γ. One soft mode can dominate that part in a cell.", "known_error": "These weren't themselves checked against measurements. In 356 oxide cells both constants were a median 2% above those of a method in VASP, whose static constant erred by about 25% against measured oxides. That one was 1.6 to 1.8 times too high for five of nine films with much La or Zr, and only 0.4 to 0.6 of the four highest measured constants, those of Nb₂O₅, SrTa₂O₆, LaLuO₃ and a bismuth borate.", "electronic_dielectric_constant": 4.2, "static_dielectric_constant": 35.9, "mean_born_charges_e": {"Ba": 2.87, "O": -2.48, "Zr": 4.87}}, "run_times": ["r²SCAN+rVV10 relaxation, perturbation theory with a field and Allen–Feldman sums in our DFT code (101 atoms): 619 s on 16 vCPUs (AMD EPYC)."]}